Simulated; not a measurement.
{"formula": "HfAuZn2", "space_group": "Cmcm", "property": "plasma frequency and Fermi velocity", "method": {"name": "r²SCAN", "program": "The DFT code and BoltzTraP2 26.3.1", "known_error": "In our tests on 28 metals, its plasma frequencies missed the measured ones by 13% in the median and were mostly too high, most of all in the magnets Fe and FeSn, at 1.7 and 2.6 times the measured."}, "notes": ["BoltzTraP2 interpolated the bands from 701 irreducible k-points. The sums over the Fermi surface are at 300 K, without spin–orbit coupling. The plasma frequency is Drude's, unscreened. All electrons are taken to have one mean free path λ, which isn't calculated. Correlations that make electrons heavier are left out."], "values": {"plasma_frequency_eV": 4.12, "rms_fermi_velocity_1e5_m_per_s": 5.36, "resistivity_times_mean_free_path_1e-16_ohm_m2": 17.0, "lowest_plasma_frequency_eV": 3.24, "highest_plasma_frequency_eV": 4.95, "resistivity_times_mean_free_path_along_best_axis_1e-16_ohm_m2": 12.2, "resistivity_times_mean_free_path_along_worst_axis_1e-16_ohm_m2": 24.7}, "structure": {"cell": {"a": 4.255, "b": 9.806, "c": 6.395}, "sites": [["Hf", "4c", 0, 0.0825, 0.25], ["Au", "4c", 0, 0.7927, 0.25], ["Zn", "8f", 0, 0.3805, 0.0528]], "relaxed_in": "r²SCAN", "starting_structure": "a calculated one from the Alexandria database"}, "ground_state": {"method": "r²SCAN", "program": "dft", "energy_above_hull_meV_per_atom": 21, "magnetic_order": "none"}, "notes_on_the_results": {"notes": ["The plasma frequency is 4.95 eV along a, 4.01 along b and 3.24 along c, with a root mean square of 4.12. On their own k-mesh, these sums have 0.38 states per eV and atom at the Fermi level.", "The resistivity times λ is 12.2 × 10⁻¹⁶ Ω m² along a, 18.3 along b and 24.7 along c, with a harmonic mean of 17.0."]}, "run_times": {"this_property": ["r²SCAN single point with band energies (8 atoms, 320 k-points, bands at 108 k-points): 21 s on 4 vCPUs (AMD EPYC).", "r²SCAN single point with band energies, 4 runs (8 atoms, 320 k-points): from 14 s (bands at 701 k-points) to 16 s (bands at 320 k-points) on 16 vCPUs (AMD EPYC), summing to 60 s.", "BoltzTraP2, band interpolation and Boltzmann transport, 3 runs (8 atoms): from 4 s (6 bands, 108 irreducible k-points) to 9 s (7 bands, 701 irreducible k-points) on 4 vCPUs (AMD EPYC), summing to 19 s.", "Together these used 19 vCPU-minutes."]}}